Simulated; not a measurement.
{"formula": "LiAc2WO6", "space_group": "P2_1/c", "property": "effective masses", "method": {"name": "r²SCAN+U without spin–orbit coupling or phonons, as the bare bands' conductivity masses, averaged over each edge's carriers at 300 K", "program": "The DFT code and BoltzTraP2 26.3.1"}, "notes": ["A carrier's mass is the harmonic mean over directions.", "The distance to the next band is the least at one k-point, among the states within 0.1 eV of the edge.", "Spin–orbit coupling on its heavy atoms can change the masses markedly.", "The moments are held in their order, which a real crystal may have lost at 300 K. Another order, even of nearly the same energy, can halve or double a heavy mass.", "These masses can depend strongly on the U, and with the same U two codes differed by a quarter in one of our tests. Real carriers in such a crystal may hop as small polarons, which are left out.", "Coordinates of k are in the reciprocal axes of the conventional cell.", "The remaining notes are on the crystal's structure and ground state.", "The gap in r²SCAN+U may be too narrow, but a U on Mo or W can also open a gap in a crystal that is really a metal.", "The magnetic orders were compared without spin–orbit coupling, which is strong on W, and can change which is lowest.", "r²SCAN+U can choose the wrong magnetic order, or give one to a crystal that really has none.", "A U can give moments to a compound with one d electron that really has none, as it does the metal SrVO₃, and VO₂, whose ions really pair."], "caution": "Some of these results are doubtful; see the notes after them.", "values": {"electron_mass_mₑ": 4.5, "electron_masses_by_direction_mₑ": {"along b": 3.5, "at 22° from the normal to the ab plane": 4.4, "at 13° from [10−1]": 6.8}, "electron_density_of_states_mass_mₑ": 4.9, "effective_density_of_conduction_states_at_300_K_per_cm3": 2.7e+20, "conduction_bottom_at": "zone-boundary point k = (0.5, 0, −1)", "distance_to_the_next_conduction_band_of_its_spin_eV": 0.04, "hole_mass_mₑ": 18, "hole_masses_by_direction_mₑ": {"along b": 12, "at 14° from the normal to the bc plane": 15, "at 14° from c": 45}, "hole_density_of_states_mass_mₑ": 17, "effective_density_of_valence_states_at_300_K_per_cm3": 1.7e+21, "valence_top_at": "near k = (0.28, 0.5, −0.68)", "distance_to_the_next_valence_band_of_its_spin_eV": 2.32}, "structure": {"cell": {"a": 5.773, "b": 5.661, "c": 9.935, "beta": 125.59}, "sites": [["Li", "2a", 0, 0, 0], ["Ac", "4e", 0.2454, 0.0345, 0.7491], ["W", "2d", 0.5, 0, 0.5], ["O", "4e", 0.1932, 0.2045, 0.467], ["O", "4e", 0.2517, 0.7287, 0.4594], ["O", "4e", 0.3298, 0.001, 0.2601]], "relaxed_in": "r²SCAN+U (U = 3 eV on W)", "starting_structure": "a calculated one from the Alexandria database"}, "ground_state": {"method": "r²SCAN+U", "program": "dft", "energy_above_hull_meV_per_atom": 0, "magnetic_order": "antiferromagnetic"}, "notes_on_the_results": {"notes": ["HSE06 puts the conduction bottom at zone-boundary point k = (0.5, 0.5, −0.5), so the electrons' masses may differ from these.", "HSE06 puts the valence top at zone-boundary point k = (0.5, 0.5, −1), so the holes' masses may differ from these.", "The remaining notes are on the crystal's structure and ground state.", "The lowest calculated mixture of competing phases rests on the fitted energy of W, with which that metal's compounds are usually off by 0.1 eV for each of its atoms, and seldom by over 0.3. Alloys and other metal-rich compounds of W are left out in r²SCAN+U, and one of them might lower the mixture."], "on_the_method": {"known_error": "We have no test on magnets or on bands as narrow as its electrons' and holes', whose masses depend strongly on the functional and the U, and whose real carriers often hop as small polarons."}}, "run_times": {"this_property": ["r²SCAN+U single point with band energies, 6 runs (20 atoms, 150 k-points, spin-polarised): from 74 s (bands at 88 k-points) to 3.9 min (bands at 320 k-points) on 16 vCPUs, summing to 15 min.", "BoltzTraP2, band interpolation and Boltzmann transport (20 atoms, 8 bands, 445 irreducible k-points): 7 s on 4 vCPUs (AMD EPYC).", "Together these used 3.9 vCPU-hours."]}}